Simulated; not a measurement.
{"formula": "La3CoIn3Si2", "space_group": "P-62m", "property": "Bader charges", "method": {"name": "r²SCAN, with Bader's analysis of the density", "program": "our DFT code", "known_error": "In our tests on over 100 crystals, our DFT code's and VASP's mean charges of an element differed by 0.01 e in the median, and by about 0.3 e at most, in perchlorates, where our DFT code's match a calculation with all the electrons."}, "notes": ["A Bader charge is not an oxidation state: in a salt it's usually smaller, and in an alloy it also counts how the atoms share the space.", "Our own script averages the atoms' charges, and gives any maximum of the density on a bond between two like atoms of a non-metal or metalloid to those atoms.", "Electrons between the atoms, as in an electride, count as an atom's unless the density has a maximum there.", "The remaining notes are on the crystal's structure and ground state.", "r²SCAN puts the magnetic metals Cr, Fe and Co too low in energy beside many of their compounds, so one that has been made can seem unstable, most of all where that element is among its competing phases.", "r²SCAN can give a metal moments that are too large, or that the real one lacks, and can choose the wrong order."], "values": {"mean_charges_e": {"La": 1.35, "Co": -0.66, "In": -0.22, "Si": -1.37}, "mean_basin_volumes_Å3": {"La": 23.2, "Co": 18.4, "In": 24.3, "Si": 27.4}}, "structure": {"cell": {"a": 7.482, "c": 4.451}, "sites": [["La", "3f", 0.4011, 0, 0], ["Co", "1a", 0, 0, 0], ["In", "3g", 0.7618, 0, 0.5], ["Si", "2d", "1/3", "2/3", 0.5]], "relaxed_in": "r²SCAN", "starting_structure": "a guess, made by putting other elements into a known structure and scaling its cell"}, "ground_state": {"method": "r²SCAN", "program": "our DFT code", "energy_above_hull_meV_per_atom": 106, "magnetic_order": "antiferromagnetic"}, "run_times": {"this_property": ["Our DFT code, r²SCAN single point with Bader charges (18 atoms, 294 k-points, spin-polarised): 51 s on 16 vCPUs (AMD EPYC)."]}}